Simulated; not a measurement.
{"formula": "TeSe3O", "space_group": "P1", "property": "Seebeck coefficient against doping and temperature", "of": {"carriers": "electrons"}, "method": {"name": "Boltzmann equation at a constant relaxation time, on HSE06's bands with spin–orbit coupling, as our own script fitted them to its levels and r²SCAN's", "program": "The DFT code and BoltzTraP2 26.3.1", "known_error": "In our only tests with gaps over 1 eV in r²SCAN, on three oxides and TiCoSb, whose gaps reach 2.2 eV, it fell short of all 14 measured coefficients, typically by a third. Our checks add no k-points between the lines that a note describes, so a value can occasionally be off by several times what they show, above all where many bands cross near an edge, as in a supercell."}, "notes": ["Each mass is that of one parabolic band with as many electrons and the same conductivity or Seebeck coefficient.", "The values without an axis are for grains of all orientations side by side. In so low a symmetry the axes are the conductivity's principal ones, which are found anew at each doping and temperature.", "While one sign of carrier conducts, the coefficient depends on how the relaxation time changes with energy, and not on its length. The second set of values has scattering in proportion to the density of states, which in doped crystals missed measurements by more, nearly always falling short, and sometimes had the wrong sign.", "The highest power factor is sought among the dopings of 10¹⁷ to 10²¹ per cm³ that give the coefficient the carriers' own sign, and leave the Fermi level within 0.5 eV of the gap.", "Doping only moves the Fermi level in the static crystal's bands, which is crude at 10²¹ per cm³. Phonon drag and polarons are left out, and whether the crystal can be so doped or so heated isn't calculated.", "The remaining notes are on the crystal's structure and ground state.", "The gap in r²SCAN+rVV10 is typically 20 to 30% too narrow, by our tests.", "With spin–orbit coupling a gap in r²SCAN+rVV10 is usually too narrow, so it needn't be nearer the real one than the gap without."], "structure": {"cell": {"a": 4.292, "b": 6.213, "c": 9.954, "alpha": 101.27, "beta": 98.02, "gamma": 95.71}, "sites": [["Te", "1a", 0, 0, 0], ["Te", "1a", 0.3267, 0.5529, 0.8576], ["Se", "1a", 0.1193, 0.5622, 0.3597], ["Se", "1a", 0.2708, 0.9002, 0.7171], ["Se", "1a", 0.2645, 0.2219, 0.4055], ["Se", "1a", 0.4219, 0.3339, 0.0748], ["Se", "1a", 0.8498, 0.7148, 0.5411], ["Se", "1a", 0.8767, 0.9728, 0.251], ["O", "1a", 0.3326, 0.8015, 0.0154], ["O", "1a", 0.7718, 0.6078, 0.887]], "relaxed_in": "r²SCAN+rVV10", "starting_structure": "a calculated one from the Alexandria database"}, "values": {"net_doping_per_cm3": [1e+18, 1e+19, 1e+20, 1e+21], "seebeck_coefficient_microvolt_per_K": {"300 K": [-590, -393, -208, -71], "600 K": [-688, -490, -295, -116], "900 K": [-731, -533, -335, -144]}, "seebeck_coefficient_with_scattering_by_density_of_states_microvolt_per_K": {"300 K": [-526, -330, -149, -30], "600 K": [-622, -424, -231, -68], "900 K": [-676, -478, -282, -103]}, "seebeck_coefficient_by_axis_microvolt_per_K": {"best conducting": {"300 K": [-596, -399, -212, -68], "600 K": [-687, -489, -294, -112], "900 K": [-728, -530, -332, -140]}, "second": {"300 K": [-583, -386, -201, -66], "600 K": [-680, -482, -287, -111], "900 K": [-724, -526, -329, -142]}, "third": {"300 K": [-576, -380, -203, -92], "600 K": [-708, -510, -317, -137], "900 K": [-754, -556, -358, -161]}}, "conductivity_over_relaxation_time_1e18_per_ohm_m_s": {"300 K": [0.018, 0.18, 1.7, 15], "600 K": [0.015, 0.15, 1.5, 13], "900 K": [0.013, 0.13, 1.3, 11]}, "conductivity_over_relaxation_time_by_axis_1e18_per_ohm_m_s": {"best conducting": {"300 K": [0.03, 0.3, 2.9, 26], "600 K": [0.026, 0.26, 2.6, 22], "900 K": [0.021, 0.21, 2.1, 18]}, "second": {"300 K": [0.017, 0.17, 1.6, 13], "600 K": [0.014, 0.14, 1.4, 11], "900 K": [0.011, 0.11, 1.1, 9.3]}, "third": {"300 K": [0.007, 0.069, 0.63, 6.3], "600 K": [0.0062, 0.062, 0.61, 5.9], "900 K": [0.0057, 0.057, 0.57, 5.3]}}, "undoped_seebeck_coefficient_microvolt_per_K": {"900 K": 337}, "undoped_seebeck_coefficient_with_scattering_by_density_of_states_microvolt_per_K": {"900 K": 714}, "undoped_seebeck_coefficient_by_axis_microvolt_per_K": {"best conducting": {"900 K": 698}, "second": {"900 K": -44}, "third": {"900 K": 43}}, "undoped_conductivity_over_relaxation_time_1e18_per_ohm_m_s": {"900 K": 0.0002}, "undoped_conductivity_over_relaxation_time_by_axis_1e18_per_ohm_m_s": {"best conducting": {"900 K": 0.0003}, "second": {"900 K": 0.00018}, "third": {"900 K": 0.00012}}, "undoped_carriers_of_each_sign_per_cm3": {"900 K": 5300000000000000.0}, "fermi_level_above_the_conduction_band_bottom_eV": {"300 K": [-0.11, -0.05, 0.02, 0.15], "600 K": [-0.28, -0.17, -0.04, 0.12], "900 K": [-0.48, -0.31, -0.12, 0.09]}, "conductivity_mass_in_electron_masses": {"300 K": [1.6, 1.6, 1.6, 1.9], "600 K": [1.8, 1.8, 1.9, 2.2], "900 K": [2.2, 2.2, 2.2, 2.6]}, "seebeck_mass_in_electron_masses": {"300 K": [2.1, 2.1, 2.2, 2.4], "600 K": [2.3, 2.3, 2.3, 2.1], "900 K": [2.1, 2.1, 2.1, 1.9]}, "highest_power_factor_over_relaxation_time_1e10_W_per_m_K2_s": {"300 K": 9.4, "600 K": 20, "900 K": 24}, "doping_at_that_power_factor_per_cm3": {"300 K": 4e+20, "600 K": 5e+20, "900 K": 6e+20}, "seebeck_coefficient_at_that_power_factor_microvolt_per_K": {"300 K": -117, "600 K": -164, "900 K": -181}, "gap_of_these_bands_eV": 1.7}, "ground_state": {"method": "r²SCAN+rVV10", "program": "dft", "energy_above_hull_meV_per_atom": 111, "magnetic_order": "none"}, "notes_on_the_results": {"notes": ["The bands are r²SCAN's, corrected by a fit to HSE06's own levels at 41 k-points. Near the edges the fit misses a point that is left out of it by about 5 meV, on average.", "The bands have a gap of 1.70 eV, against a gap of 1.26 eV in r²SCAN with spin–orbit coupling.", "Within 0.3 eV of their bottom, the conduction bands have minima at a point near k = (0.04, −0.48, 0.25) (2 valleys, in one spin–orbit branch), at a point near k = (0.13, 0.52, −0.37) (2 valleys, in one spin–orbit branch, 0.01 eV higher), at a point near k = (−0.3, 0.02, 0.23) (2 valleys, in one spin–orbit branch, 0.06 eV higher) and at a point near k = (0.26, 0.05, 0) (2 valleys, in one spin–orbit branch, 0.18 eV higher). Here k is in the reciprocal axes of the conventional cell. Valleys with a barrier of under 15 meV between them count as one. Where the coupling parts the spins, a valley that is named for a point may lie beside it. Where two bands cross, the interpolation can make the crossing look like a valley.", "The sums count the calculated bands' states within 1.2 eV of the band edges, with BoltzTraP2's limit on the Fermi function's argument (fd._FD_XMAX) set to 60. For the second set, our script finds the mean squared velocity at each energy in bins of 0.005 meV, on up to eight randomly shifted k-meshes.", "BoltzTraP2 interpolated the bands from 1,809 k-points that symmetry leaves distinct, and misses further points near the edges by about 1 meV. The crystal's lattice planes lie up to 9.6 Å apart, so each k-point near a band edge was put on a line of 12 across the zone, at right angles to those planes. As a check, the sums were repeated with lines of half as many, and with a Fourier series that is smoother from one line to the next, each time with other random shifts. That changes the given tables of Seebeck coefficients and conductivities by 1% or less, with a coefficient's size taken as at least 86 μV/K and at most 500.", "The undoped values hang on the gap, and the coefficient above all on the assumption that electrons and holes have the same relaxation time. At 900 K they hold only for a perfect crystal, since a real one's defects can outnumber so few carriers. At 300 and 600 K so few carriers cross the gap that they aren't given."]}, "run_times": {"this_property": ["r²SCAN single point, 2 runs (10 atoms): 13 s (40 k-points) and 36 s (162 k-points) on 4 vCPUs (Intel Xeon 6975P-C).", "r²SCAN single point with band energies, 2 runs (10 atoms, 40 k-points): 20 s (bands at 97 k-points) and 48 s (bands at 155 k-points) on 4 vCPUs.", "r²SCAN single point with band energies (10 atoms, 40 k-points, bands at 45 k-points): 3 s on one H100 GPU.", "r²SCAN+SOC single point with band energies, 9 runs (10 atoms, 40 k-points): from 12 s (bands at 12 k-points) to 1.7 min (bands at 82 k-points) on 16 vCPUs, summing to 7.6 min.", "Gaussian-process model of a hybrid's correction to the bands, 3 runs: 6 s each on 4 vCPUs (Intel Xeon), summing to 18 s.", "HSE06+SOC single point with band energies, 3 runs (10 atoms, 20 k-points, light settings): from 1.8 min (bands at 9 k-points) to 4.0 min (bands at 12 k-points) on 16 vCPUs (AMD EPYC), summing to 9.2 min.", "r²SCAN+SOC single point with band energies, 12 runs (10 atoms, 40 k-points): from 49 s (bands at 102 k-points) to 2.7 min (bands at 103 k-points) on 16 vCPUs (Intel Xeon), summing to 18 min.", "BoltzTraP2, band interpolation and Boltzmann transport, 3 runs (10 atoms, 18 bands): from 33 s to 43 s (both of those: 1,809 irreducible k-points) on 4 vCPUs (Intel Xeon), summing to 1.8 min.", "BoltzTraP2, band interpolation and search for valleys (10 atoms, 18 bands, 586 irreducible k-points): 6 s on 4 vCPUs (Intel Xeon).", "Together these used 9.5 vCPU-hours and 3 s of an H100."]}}